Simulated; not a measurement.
{"formula": "Fe2VS3", "space_group": "P2_1/m", "property": "effective masses", "method": {"name": "r²SCAN+rVV10 without spin–orbit coupling or phonons, as the bare bands' conductivity masses, averaged over each edge's carriers at 300 K", "program": "The DFT code and BoltzTraP2 26.3.1"}, "notes": ["A carrier's mass is the harmonic mean over directions.", "The distance to the next band is the least at one k-point, among the states within 0.1 eV of the edge.", "The moments are held in their order, which a real crystal may have lost at 300 K. Another order, even of nearly the same energy, can halve or double a heavy mass.", "Values are capped at 50 mₑ. A heavier mass is only rough, and the interpolation's noise can make it far too light.", "The remaining notes are on the crystal's structure and ground state.", "r²SCAN's large moments can open a gap in a chalcogenide or pnictide of Fe, Co or Ni that is really a metal, as FeSe is, though a real gap may also be over twice as wide.", "r²SCAN+rVV10 can choose the wrong magnetic order, or give one to a crystal that really has none.", "r²SCAN puts the magnetic metals Cr, Fe and Co too low in energy beside many of their compounds, so this crystal's energy above the hull may be too high."], "caution": "Some of these results are doubtful; see the notes after them.", "structure": {"cell": {"a": 6.791, "b": 3.439, "c": 9.193, "beta": 97.53}, "sites": [["Fe", "2e", 0.063, 0.25, 0.4284], ["Fe", "2e", 0.6236, 0.25, 0.0847], ["V", "2e", 0.2306, 0.25, 0.7107], ["S", "2e", 0.5599, 0.25, 0.8334], ["S", "2e", 0.7172, 0.25, 0.4771], ["S", "2e", 0.9455, 0.25, 0.1781]], "relaxed_in": "r²SCAN+rVV10", "starting_structure": "a guess, made by putting other elements into a known structure and scaling its cell"}, "values": {"electron_mass_mₑ": 7.1, "electron_masses_by_direction_mₑ": {"along b": 4.5, "at 2° from c": 5.5, "at 2° from the normal to the bc plane": "over 50"}, "electron_mass_within_layers_mₑ": 5.8, "electron_density_of_states_mass_mₑ": 8.1, "effective_density_of_conduction_states_at_300_K_per_cm3": 5.8e+20, "distance_to_the_next_conduction_band_of_its_spin_eV": 0.04, "hole_mass_mₑ": 2.2, "hole_masses_by_direction_mₑ": {"along b": 1.0, "at 4° from the normal to the bc plane": 2.6, "at 4° from c": 32}, "hole_mass_within_layers_mₑ": 1.8, "hole_density_of_states_mass_mₑ": 2.8, "effective_density_of_valence_states_at_300_K_per_cm3": 1.1e+20, "distance_to_the_next_valence_band_of_its_spin_eV": 0.15}, "ground_state": {"method": "r²SCAN+rVV10", "program": "dft", "energy_above_hull_meV_per_atom": 78, "magnetic_order": "antiferromagnetic"}, "notes_on_the_results": {"notes": ["Electrons: 4.46 mₑ along b, 5.50 at 2° from c and 51 at 2° from the normal to the bc plane, with a harmonic mean of 7.05. Within the layers the mass runs from 4.46 mₑ along b to 8.09 along [101], with a harmonic mean of 5.75. Their density-of-states mass, with all bands and valleys, is 8.11 mₑ. At the edge's own wavevector, the next band of its spin lies 0.44 eV higher. Among the states within 0.1 eV of the edge, that vertical distance falls to about 0.04 eV.", "The gap of these bands, 0.35 eV, is well under HSE06's, 0.89, but HSE06 can overstate the gaps of such compounds, so either may be the nearer.", "The real crystal may be a metal, without these band edges.", "The magnetic cell is twice as large as the crystal's primitive cell. That folds the bands, so the next band can be the same one, brought from another wavevector."], "on_the_method": {"known_error": "We have no test on magnets or on bands as narrow as its electrons', whose masses depend strongly on the functional, and whose real carriers often hop as small polarons."}}, "run_times": {"this_property": ["r²SCAN+rVV10 single point with band energies, 6 runs (24 atoms, 84 k-points, spin-polarised): from 15 s (bands at 1 k-point) to 1.9 min (bands at 320 k-points) on 16 vCPUs (AMD EPYC), summing to 7.0 min.", "BoltzTraP2, band interpolation and Boltzmann transport (24 atoms, 20 bands, 513 irreducible k-points): 6 s on 4 vCPUs (AMD EPYC).", "Together these used 1.9 vCPU-hours."]}}